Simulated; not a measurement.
{"formula": "Ba2SrSiO", "space_group": "P4/mmm", "property": "optical response and colour of a metal", "method": {"name": "r²SCAN+rVV10", "program": "dft", "known_error": "In our tests on 21 metals, its reflectance near 633 nm missed the measured one by 4 percentage points in the median, but by 19 to 28 in copper, TiN and AuAl₂, and in an earlier test by 38 in VN."}, "notes": ["The spectrum is that of independent particles, without local fields or spin–orbit coupling. The free electrons' damping isn't calculated, but taken as 0.1 eV. The transitions between bands are smeared by 0.1 eV, and their lifetimes, which would smooth peaks and dips, are left out.", "A reflectance is a flat surface's at normal incidence, and the colour is that of its mirror reflection in daylight. They and ε are means over polarisations. The film is free-standing and has that mean ε, and the sunlight is AM1.5G. The sphere is far smaller than the wavelength, and a value for a range is a mean over photon energy."], "caution": "Some of these results are doubtful; see the notes after them.", "structure": {"cell": {"a": 5.31, "c": 5.103}, "sites": [["Ba", "2e", 0, 0.5, 0.5], ["Sr", "1a", 0, 0, 0], ["Si", "1c", 0.5, 0.5, 0], ["O", "1b", 0, 0, 0.5]], "relaxed_in": "r²SCAN+rVV10", "starting_structure": "a calculated one from the Alexandria database"}, "values": {"unscreened_plasma_energy_of_free_electrons_eV": null, "polarisation_of_plasmon_and_onset": "none, as they are those of the mean ε", "lowest_plasmon_eV": null, "interband_onset_eV": null, "reflectance_percent": {"450 nm": 36, "550 nm": 37, "633 nm": 36, "650 nm": 37}, "permittivity_at_633_nm": {"ε1": 5.7, "ε2": 10}, "interband_ε2": {"0.5 eV": 12, "0.75 eV": 11, "1 eV": 10, "1.25 eV": 11, "1.5 eV": 10, "2 eV": 10, "3 eV": 8.3, "5 eV": 5.5}, "colour_CIELAB": {"L*": 67, "a*": -1, "b*": 0, "C*": 1}, "sunlight_absorbed_by_an_opaque_piece_percent": 63, "daylight_through_a_10_nm_film_percent": 40, "width_of_hyperbolic_range_eV": 0.0, "absorption_of_a_small_sphere_in_water_um2_per_um3": {"400 to 700 nm": 17, "700 to 1350 nm": 5.6}, "mean_interband_ε2_from_800_to_2500_nm": 11}, "ground_state": {"method": "r²SCAN+rVV10", "program": "dft", "energy_above_hull_meV_per_atom": 78, "magnetic_order": "none"}, "notes_on_the_results": {"notes": ["In this method it is a semimetal, whose few free carriers depend on how the Fermi level is smeared. Their plasma energy comes out about 0.4 eV (0.3 across c and 0.5 along c), which is too rough to count as a value, and the plasmon gets none either.", "Up to 8 eV, the mean ε₂ of the transitions between bands has a local peak of 6.0 at 4.9 eV. It is already over 1 at 0.3 eV, the lowest energy that is looked at, so no onset is given.", "At 633 nm, depending on the polarisation, it reflects 39% across c and 31% along c, a contrast of 8 points.", "Between 0.5 and 5 eV, a small sphere of it in water absorbs with its most prominent peak at 4.31 eV, where its cross-section for each volume is 78 μm² per μm³ and ε is −1.5 + 4.1i for the polarisation that absorbs most. The sphere's plasmon needs ε₁ near −3.5 and a small ε₂.", "From 7.07 eV to 7.32 eV, ε₁ is negative for one polarisation and positive for another, and that is the widest of several such stretches. But to count as hyperbolic it has to be larger in size than ε₂ in both, and no such range is 0.05 eV wide. Within that stretch it comes nearest at 7.17 eV, where ε is 0.26 + 1.2i across c and −0.30 + 1.5i along c.", "The remaining notes are on the crystal's structure and ground state.", "The ground state's bands, in r²SCAN+rVV10, touch or overlap only slightly, and that functional can close a real gap."]}, "run_times": {"this_property": ["r²SCAN+rVV10 single point with independent-particle optics (5 atoms, 384 k-points, 96-point k-mesh for the optics, 75 bands, k·p interpolation between the k-points): 35 s on 4 vCPUs (Intel Xeon)."]}}